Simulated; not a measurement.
{"property": "how strain changes a hop's barrier", "host": "hexagonal La2O3", "formula": "La2O3", "defect": "an interstitial In", "symbol": "In_i", "method": "Plane-wave PAW DFT, in a supercell of 120 sites with one k-point away from Γ, Gaussian smearing of 0.01 eV and no symmetry, at 0 K and without vibrations, dispersion or spin–orbit coupling. The starts are the lowest form and the highest saddle of the lowest path for long-range travel that a search with elastic bands had found in r²SCAN, without strain and with an older build. r²SCAN relaxed the atoms to 0.005 eV/Å without strain, and to 0.01 at each strain of the series. The saddle, to twice those forces, came from a minimum-mode search that tested its curvature and order once but not its ends, and was mostly followed by relaxations across that mode and our own Newton steps along it. HSE06 and PBEsol each moved the atoms again, without strain. Each method has its own lattice and elastic constants, and its cutoff's middle is 570 eV in r²SCAN, 510 eV in HSE06 and 510 eV in PBEsol. Each relaxed cell was searched for lower electronic states. A strained one starts from the unstrained structure and magnetic order, so another form may come lower under strain. Dipoles come from the stress less the perfect supercell's, averaged over the defect's own symmetry. Charged formation energies have Kumagai and Oba's correction, with r²SCAN's static permittivity and its slope in the strain. Their dipoles take the band edge's own slope, in place of the program's estimated offset. A barrier is a plain difference of energies.", "known_error": "This kind missed its check against measurements. The main methods missed five measured migration volumes, all small, by 93% of their mean size on average. Only one was in a host with a gap, germanium, where r²SCAN has the right sign but over twice the size. No saddle's anisotropy was checked. A migration volume can depend on the supercell's size, mostly in oxides and Ge. In r²SCAN a larger supercell changed 13 of 77 migration volumes by over 10% and 0.5 Å³, with a median of 19% among those. Ten of them were among the 32 in oxides, and two among the five in Ge.", "definitions": "Strain and stress are positive in tension. The conventional cell's a lies along x and its b in the plane of x and y, and tensors are listed as xx, yy, zz, yz, xz and xy. The elastic dipole is minus the formation energy's slope in the strain, with the atoms' chemical potentials fixed. The relaxation volume is that energy's slope in the pressure, where 1 Å³ is 6.24 meV/GPa. It's the crystal's change of volume at a fixed number of sites. An atom's listed neighbours are only its nearest, and may leave out bonds that are over about a tenth longer. A charged defect's values depend on where its electrons go, and have the Fermi level tied to the valence band's top unless they name the conduction band. Where a strain splits either edge, dipoles and slopes take its mean. In this host two valleys of the valence band's top are nearly level, so its slope is a blend of theirs. The barrier is the saddle's energy over the lowest form's, which needn't lie beside it, and leaves out the defect's formation. The migration dipole is the saddle's less the mean over the lowest form's orientations, and a positive migration volume means that pressure raises the barrier. Under biaxial strain the crystal is a film on the named plane with a free face, and under uniaxial stress a bar along the named direction with free sides, both by linear elasticity. Slopes are for the printed orientation under each equivalent plane or direction. The series takes at each sign the one that lowers the energy most, as if the defect could turn, and does so for the form and the saddle separately, so it gives the easiest copy of this hop, which needn't be enough for long-range travel. The barrier's slopes hold only while a strain splits the lowest form's orientations by less than kT.", "notes": ["Another form lay within 0.15 eV of the lowest, and could fall below it under strain.", "This charge needn't be the stable one at a given Fermi level.", "Without strain, one such path runs only within one plane, or any equivalent one, and the search found none as low that spreads further."], "host_crystal": {"space_group": "P-3m1", "a_b_c_Å": {"r²SCAN": [3.935, 3.935, 6.127], "HSE06": [3.919, 3.919, 6.139], "PBEsol": [3.906, 3.906, 6.041]}, "volume_per_atom_Å3": {"r²SCAN": 16.43, "HSE06": 16.33, "PBEsol": 15.97}, "bulk_modulus_GPa": {"r²SCAN": 116, "HSE06": 117, "PBEsol": 117}, "elastic_constants_in_r²SCAN_GPa": {"C11": 212, "C12": 127, "C13": 85, "C14": 31, "C24": -31, "C33": 134, "C44": 64, "C56": 31, "C66": 43}, "band_gap_eV": {"r²SCAN": 4.23, "HSE06": 5.28, "PBEsol": 3.77}, "gap_under_pressure_meV_per_GPa": {"r²SCAN": 1.8, "HSE06": 5.2, "PBEsol": 2.1}}, "lowest_form": {"charge": 1, "net_spin_μB": 0, "structure_in_r²SCAN": {"point_group_within_0.1_Å": "1", "in_words": "One In lies between the sites, with 3 O at 2.20 to 2.22 Å and 6 La at 2.93 to 3.17 Å. The host's other largest moves are La by 0.71 Å, O by 0.65 Å, La by 0.42 Å and La by 0.39 Å.", "nearest_atoms_Å": ["In 0.00 0.00 0.00", "O 0.21 -1.96 -0.98", "O -1.56 1.14 -1.05", "O -1.41 -0.82 1.50", "La -1.58 1.63 1.86", "La 0.62 -2.22 1.82", "La -1.70 -1.02 -2.25", "La 2.51 -0.89 -1.59", "La 0.52 2.61 -1.59", "La 2.42 1.38 1.50"]}, "Bader_charges_and_volumes_in_r²SCAN": "In +0.77 e and 16.2 Å³; the perfect host's La +2.09 e and 18.8 Å³; the perfect host's O -1.39 e and 14.8 Å³", "elastic_dipole_eV": {"r²SCAN": [16.7, 17.3, 18.7, 2.2, 3.1, -0.4], "HSE06": [17.9, 18.1, 19.8, 2.6, 3.3, 0.0], "PBEsol": [17.4, 18.5, 15.9, 1.6, 2.9, -0.9]}, "relaxation_volume_Å3": {"r²SCAN": 25.0, "HSE06": 26.2, "PBEsol": 22.8}, "relaxation_volume_with_the_Fermi_level_at_the_conduction_band_Å3": {"r²SCAN": 25.2, "HSE06": 27.0, "PBEsol": 23.1}}, "saddle": {"charge": 1, "net_spin_μB": 0, "structure_in_r²SCAN": {"point_group_within_0.1_Å": "m", "in_words": "One In has 1 O at 2.09 Å, 2 O at 2.31 to 2.32 Å, 1 La at 2.75 Å and 1 La at 2.94 Å, and lies 0.94 Å from a site of O, which in the perfect crystal has 4 neighbours at a mean 2.39 Å. One O has 1 In at 2.09 Å, 3 La at 2.42 to 2.45 Å and 1 La at 2.71 Å, and lies 1.20 Å from a site of O, which in the perfect crystal has 4 neighbours at a mean 2.39 Å. One O lies between the sites, with 4 La at 2.33 to 2.52 Å and 1 O at 2.77 Å. A site of O, which in the perfect crystal has 4 neighbours at a mean 2.39 Å, is empty, with 2 La at 2.37 to 2.38 Å, 1 La at 2.92 Å and 1 La at 3.10 Å from its middle. The host's other largest moves are La by 1.02 Å, La by 0.71 Å, O by 0.46 Å and O by 0.45 Å.", "nearest_atoms_Å": ["O 0.00 -1.11 1.99", "O 0.00 1.38 -2.32", "In 0.00 0.75 -0.33", "O -1.59 2.22 0.49", "O 1.59 2.22 0.49", "La 1.96 -2.18 1.32", "La -1.96 -2.18 1.32", "La 0.00 -1.14 4.37", "La 2.10 2.54 -2.00", "La -2.10 2.54 -2.00", "La 0.00 1.26 -4.77", "La 0.00 1.38 2.34", "La 0.00 -1.33 -2.42", "O 0.00 -3.70 2.98"]}, "Bader_charges_and_volumes_in_r²SCAN": "In +0.71 e and 21.8 Å³; O -1.35 e and 12.1 Å³; O -1.37 e and 12.8 Å³", "elastic_dipole_eV": {"r²SCAN": [15.6, 25.8, 39.2, -0.2, 0.0, 0.0], "HSE06": [17.0, 27.7, 39.2, -0.6, 0.0, 0.0], "PBEsol": [16.3, 26.0, 38.2, 1.0, 0.0, 0.0]}, "relaxation_volume_Å3": {"r²SCAN": 44.9, "HSE06": 44.7, "PBEsol": 44.1}, "relaxation_volume_with_the_Fermi_level_at_the_conduction_band_Å3": {"r²SCAN": 45.2, "HSE06": 45.6, "PBEsol": 44.5}}, "hop": {"largest_moves_between_its_ends": "In by (3.6, -0.1, -0.2) Å, O by (-0.3, 0.0, 1.1) Å and O by (0.4, -0.2, -0.7) Å", "barrier_eV": {"r²SCAN": 0.79, "HSE06": 0.64, "PBEsol": 0.98}, "migration_dipole_eV": {"r²SCAN": [-1.4, 8.8, 20.6, -0.2, 0.0, 0.0], "HSE06": [-1.0, 9.7, 19.4, -0.6, 0.0, 0.0], "PBEsol": [-1.6, 8.1, 22.3, 1.0, 0.0, 0.0]}, "migration_volume_Å3": {"r²SCAN": 19.9, "HSE06": 18.6, "PBEsol": 21.4}, "slopes_of_the_barrier": {"meV_per_%_of_biaxial_strain": {"(0 0 1)": {"r²SCAN": 189, "HSE06": 147, "PBEsol": 224}}, "meV_per_%_of_strain_under_uniaxial_stress": {"[1 0 0]": {"r²SCAN": 117, "HSE06": 109, "PBEsol": 129}, "[1 1 0], [0 1 0]": {"r²SCAN": -4, "HSE06": -17, "PBEsol": 2}}}, "classical_rates_with_an_assumed_prefactor_of_1e13_per_s": {"at_400_°C": {"log10_of_hops_per_s": {"r²SCAN": 7.1, "HSE06": 8.2, "PBEsol": 5.6}, "factor_at_1_GPa_of_pressure": {"r²SCAN": 0.12, "HSE06": 0.14, "PBEsol": 0.1}, "range_of_the_methods_in_decades": 2.6}}}, "agreement_of_the_methods": "Each of the defect's volumes and slopes has 3 methods. Of the 8 that aren't close to zero, they differ on the sign of 1 (the uniaxial slope for the barrier on [1 1 0]), and their range is a median 14% of the largest size.", "series_in_r²SCAN": {"hydrostatic_pressure": {"volume_change_%": [-1.5, 0.0, 1.5], "pressure_GPa": [1.79, 0.0, -1.68], "lowest_form": {"mean_distance_from_In_to_its_3_nearest_O_Å": [2.204, 2.206, 2.21]}, "saddle": {"mean_distance_from_In_to_its_3_nearest_O_Å": [2.236, 2.239, 2.242]}, "barrier_eV": [1.016, 0.79, 0.583]}, "biaxial_strain_on_(0 0 1)": {"strain_%": [-2.0, -1.0, 0.0, 1.0, 2.0], "stress_GPa": [-5.02, -2.41, 0.0, 2.2, 4.2], "volume_change_per_unit_strain": 0.73, "lowest_form": {"mean_distance_from_In_to_its_3_nearest_O_Å": [2.174, 2.188, 2.206, 2.227, 2.253]}, "saddle": {"mean_distance_from_In_to_its_3_nearest_O_Å": [2.222, 2.23, 2.239, 2.252, 2.272]}, "barrier_eV": [0.429, 0.604, 0.79, 0.98, 1.161]}, "uniaxial_stress_along_[1 0 0]_unless_another_is_named": {"strain_%": [-1.0, 0.0, 1.0], "stress_GPa": [-0.89, 0.0, 0.87], "volume_change_per_unit_strain": 0.14, "lowest_form": {"direction": ["[1 0 0]", null, "[0 1 0]"], "mean_distance_from_In_to_its_3_nearest_O_Å": [2.206, 2.206, 2.216]}, "saddle": {"direction": ["[1 0 0]", null, "[1 1 0]"], "mean_distance_from_In_to_its_3_nearest_O_Å": [2.247, 2.239, 2.251]}, "barrier_eV": [0.689, 0.79, 0.82]}}, "run_times": ["r²SCAN relaxation and search for lower states of the perfect supercell, in the DFT code (120 atoms): 177 s on 8 vCPUs (AMD EPYC).", "r²SCAN relaxation and search for lower states, in the DFT code (121 atoms): 293 s on 8 vCPUs (Intel Xeon).", "r²SCAN relaxations and searches for lower states under strain of the perfect supercell, in the DFT code, 5 runs (120 atoms): 315 to 698 s each on 8 vCPUs (AMD EPYC).", "r²SCAN relaxations and searches for lower states under strain, in the DFT code (121 atoms): 2,176 s on 8 vCPUs (Intel Xeon).", "r²SCAN saddle search and search for lower states, in the DFT code (121 atoms): 1,233 s on 8 vCPUs (Intel Xeon).", "r²SCAN saddle searches and searches for lower states under strain, in the DFT code (121 atoms): 1,764 s on 8 vCPUs (AMD EPYC).", "HSE06 relaxation and search for lower states of the perfect supercell, in the DFT code (120 atoms): 48 s on one H200.", "HSE06 relaxation and search for lower states, in the DFT code (121 atoms): 28 s on one H200.", "HSE06 saddle search and search for lower states, in the DFT code (121 atoms): 29 s on one H200.", "PBEsol relaxation and search for lower states of the perfect supercell, in the DFT code (120 atoms): 154 s on 8 vCPUs (AMD EPYC).", "PBEsol relaxation and search for lower states, in the DFT code (121 atoms): 145 s on 8 vCPUs (AMD EPYC).", "PBEsol saddle search and search for lower states, in the DFT code (121 atoms): 169 s on 8 vCPUs (AMD EPYC)."]}